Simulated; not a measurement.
{"formula": "MnRh4CuAl2", "space_group": "P4/mmm", "property": "orbital make-up of the electronic states", "method": {"name": "r²SCAN, with Löwdin's projections of the states", "program": "our DFT code", "known_error": "In our tests on 61 crystals, our DFT code and VASP agreed within 0.05 eV on a centre and 1 point on a share nine times in ten, but another choice of orbitals often changes a share by 10 to 60% of itself, and typically moves a centre by 0.1 eV, or by 0.3 for an early metal's d and 0.7 for a metal's p."}, "notes": ["Our DFT code projects the states on free atoms' orbitals, made orthogonal by Löwdin's method, and our own script averages over energy, so counts and shares are approximate.", "A shell's centre is the mean energy of the middle 80% of its filled states, over all its element's atoms, and its marks are the means around their 10% and 90% points. Its count includes its share of the bonds, so a formally empty shell has one too.", "Energies are from the Fermi level, and states are counted down to −12 eV, or −17 for Al 3p. A shell may have gaps between its marks, so its centre is a mean and needn't be a level. Weight in a distant band can pull a mark far out, and the centre too.", "Densities of states are of both spins, and are converged to about 5%, except beside narrow peaks and in dips. Those at the Fermi level are averaged over about 0.1 eV, so beside a steep edge they take in its tail.", "The rest of the states lies in shells that aren't named, such as most elements' outer s, or in no orbital, as between the atoms. Most metals' empty p shells aren't projected on, so their neighbours' counts and shares take in part of that weight.", "The remaining notes are on the crystal's structure and ground state.", "r²SCAN can give a metal moments that are too large, or that the real one lacks, and can choose the wrong order."], "structure": {"cell": {"a": 4.214, "c": 5.961}, "sites": [["Mn", "1a", 0, 0, 0], ["Rh", "4i", 0, 0.5, 0.252], ["Cu", "1d", 0.5, 0.5, 0.5], ["Al", "1b", 0, 0, 0.5], ["Al", "1c", 0.5, 0.5, 0]], "relaxed_in": "r²SCAN", "starting_structure": "a calculated one from the Open Quantum Materials Database"}, "values": {"filled_shells": {"Mn 3d": {"electrons_per_atom": 5.5, "centre_eV": -2.87, "lower_mark_eV": -4.8, "upper_mark_eV": -1.0}, "Rh 4d": {"electrons_per_atom": 8.5, "centre_eV": -2.66, "lower_mark_eV": -4.8, "upper_mark_eV": -0.8}, "Cu 3d": {"electrons_per_atom": 9.7, "centre_eV": -2.37, "lower_mark_eV": -4.0, "upper_mark_eV": -0.8}, "Al 3p": {"electrons_per_atom": 2.2, "centre_eV": -3.76, "lower_mark_eV": -6.0, "upper_mark_eV": -1.1}}, "states_at_the_fermi_level_per_eV_per_atom": 0.54, "mean_states_per_eV_per_atom_in_ranges_from_the_fermi_level": {"−1.5 to 0 eV": 1.13, "−0.3 to 0 eV": 0.63, "0 to 0.3 eV": 0.47, "0 to 1.5 eV": 0.33}, "shares_at_the_fermi_level_percent": {"Rh 4d": 70, "Mn 3d": 9, "Cu 3d": 7, "Al 3p": 7, "the rest": 7}, "states_at_the_fermi_level_per_eV_per_atom_of_its_element": {"Mn 3d": 0.4, "Rh 4d": 0.76, "Cu 3d": 0.32, "Al 3p": 0.15}}, "ground_state": {"method": "r²SCAN", "program": "our DFT code", "energy_above_hull_meV_per_atom": 10, "magnetic_order": "antiferromagnetic"}, "notes_on_the_results": {"notes": ["Within 1.5 eV of the Fermi level the density of states, per eV and atom and averaged over about 0.1 eV, is highest (2.40) at −1.40 eV. It stays above half of that from −2.68 to −1.12 eV, which reaches beyond those 1.5 eV. Within 1.5 eV of the Fermi level it is lowest (0.19) at +0.90 eV."]}, "run_times": {"this_property": ["Our DFT code, r²SCAN single point with density of states (16 atoms, 225 k-points, 1,600-point k-mesh for the density of states, spin-polarised): 69 s on 16 vCPUs (AMD EPYC)."]}}